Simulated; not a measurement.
{"fragment": "CH2C(CH2)NH", "formula": "C3H5N", "face": "NiAl(100)", "about": "Part of a network of reactions for the thermal atomic layer deposition of NiAl on itself. The slab was cut from the crystal at rev-vdW-DF2's lattice (a = 2.881 Å), and is 8.6 Å thick, with its lowest 57% of atoms held and Al outermost. In rev-vdW-DF2 its surface energy is 26% above that of the lowest face that was tried, (110), at chemical potentials midway between those of the film's equilibria with its two neighbouring solids. In rev-vdW-DF2's tests of this slab with Cl, CO and an adatom, a finer k-mesh than the energies' moved an energy of adsorption by up to 0.02 eV (1.4%), a wider cell (where the site was the same) by 0.007 eV (0.4%), and more held layers by 0.03 eV (1.9%), where the percentages are of those energies' mean size.", "method": "Plane-wave PAW DFT. rev-vdW-DF2 made the structures and vibrations, from starts that learned potentials proposed, and r²SCAN+rVV10, optB88-vdW and RPBE are single points on those structures. optB88-vdW is close kin to rev-vdW-DF2, so their agreement shows little, and RPBE has no dispersion, so it binds large fragments too weakly. A star marks what is adsorbed. Each fragment is alone in its cell on a clean face, where a film that grows is crowded and rough. Energies are electronic, with no zero-point energy unless they say so. The slab is Al48Ni36, with its lowest 48 atoms held, in a cell of 1.00 nm² by 25 Å, with a dipole correction. Its k-mesh is 2×2 shifted for structures and 3×3 shifted for energies, which are extrapolated from a Gaussian smearing of 0.2 eV. Each energy had a search for lower electronic states. rev-vdW-DF2's also tested for a magnet, and the other methods have spin only where it found one. Free molecules and solids were relaxed in rev-vdW-DF2 too, in cells and meshes of their own, and each method has one cutoff for them and the slab. Atoms count as bonded within 1.22 times the sum of their covalent radii plus 0.1 Å, and hollows of different stacking aren't told apart. Wavenumbers are with the slab held still, so by the reduced mass the stretch of a bond to one of its atoms is too low, by up to about half where that atom is much the lighter.", "search": "The learned potential PET-MAD relaxed 112 starts, which were made by docking it at random sites. It then tried 64 changes to the lowest. Another learned potential relaxed 144 more starts. DFT relaxed 2 of the proposed structures.", "known_errors": ["Against 9 binding energies of H, O and small molecules on Ru, Rh and Ir, derived from measurements, the mean absolute error was 0.33 eV (29% of the mean size) in rev-vdW-DF2, 0.49 (43%) in r²SCAN+rVV10, 0.33 (29%) in optB88-vdW and 0.29 (25%) in RPBE. In rev-vdW-DF2, all of them were too strong. RPBE's error is mostly that of NH₃ and two alkanes, which it binds too weakly or not at all. In rev-vdW-DF2, 7 differences between them of over 0.2 eV (0.61 on average) were 25% off, and 100% had the right sign. So rev-vdW-DF2 missed our pass mark (0.2 eV and 25%, with differences under 50% off and 85% right in sign). Trends between faces are barely tested. No measured case had a halogen, a precursor or a large ligand, or was on Mo or a compound.", "A random 75 early fragments were searched again, about three times as hard and from another seed. In rev-vdW-DF2 that found a state over 0.1 eV lower (3% of a mean formation energy) in 6 of them, by at most 0.8 eV. The larger ones among them had had about 50 to 65 starts on PET-MAD, where later ones have 112."], "first_starts_that_became_something_else_on_PET-MAD": {"cyclo[C(NH)CH2CH2]*": 1, "cyclo[C(CH2)CH2NH]*": 1}, "formation_energy_eV": {"reaction": "3 CH4(g) + NH3(g) → CH2C(CH2)NH* + 5 H2(g)", "rev-vdW-DF2": 0.82, "r²SCAN+rVV10": 1.01, "optB88-vdW": 0.72, "RPBE": 2.21, "range": "1.49 eV, 125% of their mean size (0.29 eV without RPBE)", "signs": "agree"}, "in_rev-vdW-DF2": {"bonded": "C to 1 Al (×2); N to 2 Al", "bonds_to_the_slab_Å": {"C1–Al(s)": [2.16], "C5–Al(s)": [2.16], "N8–Al(s)": [2.05, 2.05]}, "own_bonds_Å": {"C1–H2": 1.09, "C1–H3": 1.09, "C1–C4": 1.42, "C4–C5": 1.42, "C5–H6": 1.09, "C5–H7": 1.09, "C4–N8": 1.45, "N8–H9": 1.03}, "bader_charge_e": -1.71, "bader_charges_e": {"C1": -0.47, "H2": 0.03, "H3": 0.03, "C4": 0.27, "C5": -0.47, "H6": 0.03, "H7": 0.03, "N8": -1.52, "H9": 0.37}, "work_function_eV": {"clean": 4.22, "with_it": 3.66}, "largest_move_of_a_slab_atom_Å": 0.16, "wavenumbers_cm-1": "148 171 214 287 310 389 460 539 610 624 685 748 784 840 884 989 1004 1132 1269 1318 1430 1458 2998 3000 3081 3083 3295", "poses_and_their_eV_above_it_on_the_structures_mesh": [["C to 1 Al (×2); N to 2 Al", 0.0], ["C to 1 Al (×2); N to 1 Al", 0.17]], "structure_Å": "C1 0.00 0.00 2.10; H2 -1.01 -0.38 2.27; H3 0.77 -0.52 2.68; C4 0.13 1.41 2.00; C5 1.38 2.07 2.10; H6 1.35 3.16 2.27; H7 2.16 1.56 2.68; N8 -0.99 2.16 1.46; H9 -1.57 2.54 2.22; Al(s) 0.32 -0.48 0.02; Al(s) 1.94 1.97 0.02; Al(s) -0.54 3.48 -0.03; Al(s) -2.04 1.23 -0.03"}, "run_times": ["a search for a fragment's poses with the learned potential PET-MAD (93 atoms): 383 s on 16 vCPUs (Intel Xeon).", "relaxations with a learned potential, and not DFT (93 atoms): 18 s on one shared H100.", "rev-vdW-DF2 relaxation of a slab, 3 runs (84 to 93 atoms): 53 to 76 s each on 16 vCPUs (AMD EPYC, Intel Xeon).", "rev-vdW-DF2 single point on a slab, with a search for lower electronic states, 3 runs (84 to 93 atoms): 25 to 516 s each on 16 vCPUs (AMD EPYC, Intel Xeon).", "r²SCAN+rVV10 single point on a slab, with a search for lower electronic states, 2 runs (84 to 93 atoms): 166 to 214 s each on 16 vCPUs (AMD EPYC, Intel Xeon).", "optB88-vdW single point on a slab, with a search for lower electronic states, 2 runs (84 to 93 atoms): 37 to 51 s each on 16 vCPUs (AMD EPYC, Intel Xeon).", "RPBE single point on a slab, with a search for lower electronic states, 2 runs (84 to 93 atoms): 58 to 79 s each on 16 vCPUs (Intel Xeon).", "rev-vdW-DF2 force constants of an adsorbate by finite differences in the DFT code, 2 runs (93 atoms): 629 to 726 s each on 16 vCPUs (Intel Xeon)."]}